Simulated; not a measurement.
{"material": "Tl(0001) on Ga₂O₃(0001) (corundum structure)", "family": "metal films on oxides and halides", "design": {"metal": "Tl(0001)", "substrate": "alpha-Ga2O3(0001)"}, "interface": "Tl(0001) on Ga₂O₃(0001) (corundum structure)", "metal_structure": "hcp", "model": "A clean film on a clean face, at 0 K. It is strained to a common cell with at least six of its atoms to a layer, and never to a smaller one or a multiple of that, even where the two lattices match, so it usually meets the face at many different sites. The work of adhesion is the work to part them, or twice the metal's surface energy if that is less. The contact angle follows from it by the Young–Dupré equation.", "method": "r²SCAN+rVV10 with PAW at 450 eV, in the DFT code. The learned potential PET-MAD searched for the face's reconstruction and the film's placing, and DFT relaxed the lowest that it found, with the ceramic's lower half held and the film's outer layers rigid. There is no dipole correction. Each material's crystal and surface energy, and an insulator's band edges, were calculated once beforehand, and aren't among this design's timed runs.", "check_against_measurements": {"summary": "The work of adhesion was compared with published wetting, mostly read at second hand (Harding 1970, Ogino 1973, Li 1992, Gladkikh 2015, and others). Nearly all is of liquid drops, whose works were divided by 0.78, the median ratio of the liquids' measured tensions to the calculated surface energies. On 46 pairs, changes were 0.73 J/m² off, against 0.84 for predicting none, but changes of substrate alone were no better than predicting none, and Fe, Co and Ni on silica came out about 1 J/m² too low. So the least change is supported only for a change of metal. A single contact angle, fitted to all pairs, does better, at 0.60. Pairs that reacted in the laboratory were left out, though some are allowed here, such as Ti on MgO. The angle was not scored, and the height and the barrier are unchecked. Three pairs that were found later, on Y₂O₃ and BaTiO₃, were missed by 0.4 to 0.6 J/m², and leave those figures nearly as they are. Only 16 of the listed crystals were compared, so the rest are unchecked, as are films of Sb, Bi and compounds.", "properties": {"work of adhesion": {"bar": "missed, with an error in a change of 0.73 J/m² where at most 0.45 was allowed, and 73% of signs right where 80% were needed", "least_change_taken_as_resolved": "0.8 J/m²"}}, "failed": {"a work of adhesion's change between two substrates": "an error in a change of 0.68 J/m², against a bar of 0.45 and 0.60 for predicting no change"}}, "known_limit": "The work to part is the strained film's, while the metal's surface energy is the unstrained one. The contact angle, the cap on the work of adhesion and any interface energy therefore mix the two, and may be biased where the strain changes the film's area by over 5%, as it does in this cell. The size of that bias wasn't calculated.", "caution": "Some of these results are doubtful; see the notes after them.", "work_of_adhesion_J_per_m2": 0.82, "work_to_part_J_per_m2": 0.82, "work_to_part_before_sides_relax_J_per_m2": 1.45, "work_to_part_by_PET_MAD_J_per_m2": 0.66, "given_back_as_sides_relax_J_per_m2": {"film": 0.07, "ceramic": 0.55}, "contact_angle_degrees": 41, "metal_surface_energy_J_per_m2": 0.47, "ceramic_surface_energy_mean_of_both_faces_J_per_m2": 1.48, "first_layer_above_highest_ceramic_atom_angstrom": 2.21, "first_layer_to_nearest_ceramic_atom": {"Tl–Ga": {"least_angstrom": 2.84, "mean_angstrom": 3.26, "film_atoms": 9, "film_atoms_near_the_least": 3, "near_means_within_angstrom": 0.35}, "Tl–O": {"least_angstrom": 2.52, "mean_angstrom": 2.99, "film_atoms": 9, "film_atoms_near_the_least": 3, "near_means_within_angstrom": 0.35}}, "in_the_top_angstrom_of_a_cell_of_the_bare_face": "2 Ga and 3 O", "area_angstrom2": 85.7, "film_principal_strains": [-0.0495, -0.0495], "angle_as_laid_between_film_shortest_in_plane_bond_and_face_shortest_repeat_degrees": 0.0, "k_mesh": [3, 3, 1], "electron_barrier_with_HSE06_edges_eV": 1.17, "ceramic_HSE06_gap_on_its_mesh_eV": 4.76, "barrier_range_over_the_middle_atoms_eV": 0.58, "barrier_definition": "The bulk's HSE06 conduction edge, lined up on the electrostatic potential at the slab's middle atoms, less the slab's r²SCAN+rVV10 Fermi level. The range is the span of those atoms' line-ups. That span is between single sites of a thin, relaxed slab, and isn't the mean's error. In 173 test designs the innermost atoms alone moved the mean by at most about 0.25 eV.", "bulk_HSE06_and_r2SCAN_edges_seconds_on_16_CPUs": 32, "structure_relaxed_by_PET_MAD": {"cell_angstrom": [[9.949, 0.0, 0.0], [-4.974, 8.616, 0.0], [0.0, 0.0, 29.555]], "elements": ["Ga", "Ga", "Ga", "Ga", "O", "O", "O", "O", "O", "O", "O", "O", "O", "O", "O", "O", "Ga", "Ga", "Ga", "Ga", "Ga", "Ga", "Ga", "Ga", "O", "O", "O", "O", "O", "O", "O", "O", "O", "O", "O", "O", "Ga", "Ga", "Ga", "Ga", "Ga", "Ga", "Ga", "Ga", "O", "O", "O", "O", "O", "O", "O", "O", "O", "O", "O", "O", "Ga", "Ga", "Ga", "Ga", "Ga", "Ga", "Ga", "Ga", "O", "O", "O", "O", "O", "O", "O", "O", "O", "O", "O", "O", "Ga", "Ga", "Ga", "Ga", "Tl", "Tl", "Tl", "Tl", "Tl", "Tl", "Tl", "Tl", "Tl", "Tl", "Tl", "Tl", "Tl", "Tl", "Tl", "Tl", "Tl", "Tl", "Tl", "Tl", "Tl", "Tl", "Tl", "Tl", "Tl", "Tl", "Tl", "Tl", "Tl", "Tl", "Tl", "Tl", "Tl", "Tl", "Tl", "Tl"], "positions_angstrom": [[-0.002, 2.869, 5.5], [-2.49, 7.177, 5.5], [4.972, 2.869, 5.5], [2.485, 7.177, 5.5], [4.035, 1.371, 5.609], [1.548, 5.679, 5.609], [9.01, 1.371, 5.609], [6.523, 5.679, 5.609], [1.764, 2.808, 5.609], [-0.723, 7.116, 5.609], [6.739, 2.808, 5.609], [4.252, 7.116, 5.609], [1.656, 0.123, 5.609], [-0.831, 4.431, 5.609], [6.63, 0.123, 5.609], [4.143, 4.431, 5.609], [4.973, 8.614, 6.5], [7.46, 4.306, 6.5], [-0.002, 8.614, 6.5], [2.485, 4.306, 6.5], [2.486, 1.434, 6.855], [-0.002, 5.742, 6.855], [7.46, 1.434, 6.855], [4.973, 5.742, 6.855], [3.435, 0.001, 7.846], [0.948, 4.309, 7.846], [8.409, 0.001, 7.846], [5.922, 4.309, 7.846], [8.228, 2.973, 7.846], [5.741, 7.281, 7.846], [3.254, 2.973, 7.846], [0.767, 7.281, 7.846], [0.77, 1.33, 7.846], [-1.717, 5.638, 7.846], [5.744, 1.33, 7.846], [3.257, 5.638, 7.846], [-0.0, 2.872, 8.686], [-2.487, 7.18, 8.686], [4.974, 2.872, 8.686], [2.487, 7.18, 8.686], [0.001, -0.002, 9.105], [-2.486, 4.313, 9.27], [4.979, -0.008, 9.27], [2.478, 4.304, 9.27], [1.509, 2.864, 10.108], [-0.968, 7.175, 10.143], [6.51, 2.868, 10.121], [4.109, 7.241, 10.212], [-0.759, 4.181, 10.14], [-3.348, 8.546, 10.205], [4.207, 4.2, 10.12], [1.735, 8.486, 10.11], [-0.755, 1.428, 10.218], [-3.246, 5.871, 10.11], [4.204, 1.541, 10.119], [1.726, 5.863, 10.142], [2.518, 1.476, 11.085], [-0.002, 5.74, 11.156], [7.405, 1.438, 11.092], [4.998, 5.692, 11.085], [0.011, 2.928, 11.495], [-2.441, 7.134, 11.494], [4.973, 2.87, 11.48], [2.426, 7.155, 11.492], [0.91, 1.471, 12.349], [-1.564, 5.756, 12.422], [5.911, 1.484, 12.365], [3.43, 5.808, 12.388], [3.198, 0.059, 12.392], [0.762, 4.378, 12.42], [8.21, 0.04, 12.354], [5.703, 4.376, 12.371], [3.305, 2.745, 12.368], [0.797, 7.082, 12.427], [8.296, 2.729, 12.394], [5.798, 7.091, 12.351], [4.968, 8.613, 11.725], [7.441, 4.263, 12.918], [-0.02, 8.65, 12.919], [2.526, 4.301, 12.914], [3.282, 15.202, 15.274], [6.816, 9.511, 14.554], [9.859, 15.11, 14.559], [5.038, 12.389, 15.26], [13.182, 9.682, 14.582], [6.58, 15.302, 15.192], [11.566, 12.405, 15.674], [9.994, 9.527, 15.678], [8.303, 12.334, 15.658], [5.019, 16.129, 18.412], [8.306, 10.377, 18.399], [1.692, 16.132, 18.286], [6.669, 13.282, 18.419], [5.028, 10.39, 18.24], [8.336, 16.136, 18.194], [3.381, 13.269, 18.419], [11.692, 10.377, 18.406], [9.993, 13.291, 18.43], [3.406, 15.124, 21.297], [6.722, 9.38, 21.297], [10.039, 15.124, 21.297], [5.064, 12.252, 21.297], [13.355, 9.38, 21.297], [6.722, 15.124, 21.297], [11.697, 12.252, 21.297], [10.039, 9.38, 21.297], [8.381, 12.252, 21.297], [5.064, 16.081, 24.055], [8.381, 10.337, 24.055], [1.748, 16.081, 24.055], [6.722, 13.209, 24.055], [5.064, 10.337, 24.055], [8.381, 16.081, 24.055], [3.406, 13.209, 24.055], [11.697, 10.337, 24.055], [10.039, 13.209, 24.055]]}, "structure_relaxed_by_DFT": {"cell_angstrom": [[9.949, 0.0, 0.0], [-4.974, 8.616, 0.0], [0.0, 0.0, 29.555]], "elements": ["Ga", "Ga", "Ga", "Ga", "O", "O", "O", "O", "O", "O", "O", "O", "O", "O", "O", "O", "Ga", "Ga", "Ga", "Ga", "Ga", "Ga", "Ga", "Ga", "O", "O", "O", "O", "O", "O", "O", "O", "O", "O", "O", "O", "Ga", "Ga", "Ga", "Ga", "Ga", "Ga", "Ga", "Ga", "O", "O", "O", "O", "O", "O", "O", "O", "O", "O", "O", "O", "Ga", "Ga", "Ga", "Ga", "Ga", "Ga", "Ga", "Ga", "O", "O", "O", "O", "O", "O", "O", "O", "O", "O", "O", "O", "Ga", "Ga", "Ga", "Ga", "Tl", "Tl", "Tl", "Tl", "Tl", "Tl", "Tl", "Tl", "Tl", "Tl", "Tl", "Tl", "Tl", "Tl", "Tl", "Tl", "Tl", "Tl", "Tl", "Tl", "Tl", "Tl", "Tl", "Tl", "Tl", "Tl", "Tl", "Tl", "Tl", "Tl", "Tl", "Tl", "Tl", "Tl", "Tl", "Tl"], "positions_angstrom": [[-0.002, 2.869, 5.5], [-2.49, 7.177, 5.5], [4.972, 2.869, 5.5], [2.485, 7.177, 5.5], [4.035, 1.371, 5.609], [1.548, 5.679, 5.609], [9.01, 1.371, 5.609], [6.523, 5.679, 5.609], [1.764, 2.808, 5.609], [-0.723, 7.116, 5.609], [6.739, 2.808, 5.609], [4.252, 7.116, 5.609], [1.656, 0.123, 5.609], [-0.831, 4.431, 5.609], [6.63, 0.123, 5.609], [4.143, 4.431, 5.609], [4.973, 8.614, 6.5], [7.46, 4.306, 6.5], [-0.002, 8.614, 6.5], [2.485, 4.306, 6.5], [2.486, 1.434, 6.855], [-0.002, 5.742, 6.855], [7.46, 1.434, 6.855], [4.973, 5.742, 6.855], [3.435, 0.001, 7.846], [0.948, 4.309, 7.846], [8.409, 0.001, 7.846], [5.922, 4.309, 7.846], [8.228, 2.973, 7.846], [5.741, 7.281, 7.846], [3.254, 2.973, 7.846], [0.767, 7.281, 7.846], [0.77, 1.33, 7.846], [-1.717, 5.638, 7.846], [5.744, 1.33, 7.846], [3.257, 5.638, 7.846], [0.0, 2.872, 8.686], [-2.487, 7.18, 8.686], [4.974, 2.872, 8.686], [2.487, 7.18, 8.686], [0.001, -0.002, 9.123], [-2.488, 4.313, 9.297], [4.98, -0.005, 9.298], [2.479, 4.303, 9.298], [1.507, 2.857, 10.085], [-0.975, 7.17, 10.109], [6.506, 2.859, 10.09], [4.103, 7.238, 10.187], [-0.75, 4.181, 10.108], [-3.343, 8.546, 10.184], [4.218, 4.204, 10.09], [1.743, 8.491, 10.088], [-0.756, 1.436, 10.192], [-3.252, 5.878, 10.086], [4.197, 1.55, 10.09], [1.724, 5.873, 10.109], [2.521, 1.476, 11.099], [-0.002, 5.741, 11.154], [7.406, 1.444, 11.104], [4.995, 5.692, 11.096], [0.01, 2.929, 11.486], [-2.44, 7.139, 11.486], [4.973, 2.872, 11.479], [2.427, 7.155, 11.484], [0.914, 1.477, 12.335], [-1.563, 5.751, 12.381], [5.897, 1.474, 12.331], [3.428, 5.802, 12.352], [3.21, 0.064, 12.354], [0.772, 4.384, 12.377], [8.204, 0.045, 12.338], [5.724, 4.372, 12.334], [3.299, 2.77, 12.332], [0.789, 7.089, 12.383], [8.289, 2.741, 12.354], [5.8, 7.085, 12.332], [4.968, 8.615, 11.755], [7.45, 4.268, 12.965], [-0.021, 8.647, 12.964], [2.523, 4.312, 12.966], [3.295, 15.188, 15.279], [6.808, 9.502, 14.613], [9.851, 15.118, 14.607], [5.039, 12.42, 15.252], [13.204, 9.67, 14.646], [6.556, 15.289, 15.208], [11.545, 12.408, 15.647], [10.02, 9.541, 15.66], [8.3, 12.304, 15.642], [5.02, 16.132, 18.377], [8.315, 10.379, 18.38], [1.692, 16.138, 18.222], [6.676, 13.286, 18.388], [5.035, 10.382, 18.091], [8.352, 16.135, 18.057], [3.383, 13.259, 18.374], [11.701, 10.374, 18.386], [9.995, 13.284, 18.4], [3.403, 15.128, 21.254], [6.719, 9.384, 21.254], [10.035, 15.128, 21.254], [5.061, 12.256, 21.254], [13.352, 9.384, 21.254], [6.719, 15.128, 21.254], [11.693, 12.256, 21.254], [10.035, 9.384, 21.254], [8.377, 12.256, 21.254], [5.061, 16.086, 24.012], [8.377, 10.342, 24.012], [1.744, 16.086, 24.012], [6.719, 13.214, 24.012], [5.061, 10.342, 24.012], [8.377, 16.086, 24.012], [3.403, 13.214, 24.012], [11.693, 10.342, 24.012], [10.035, 13.214, 24.012]]}, "notes_on_the_results": {"warnings": ["The ceramic's top, from which the height is taken, is at its highest Ga, and 0.53 Å above the bare face's. Of the atoms in its outer 1 Å, 3 of 8 Ga have risen by 0.53 Å and 1 of 8 Ga has sunk by 0.68 Å. The rest have kept their heights within 0.1 Å."]}, "run_times": ["search of a film's placings with PET-MAD (116 atoms): 80 s on 16 vCPUs (Intel Xeon).", "r²SCAN+rVV10 relaxation of a slab, 5 runs (36 to 116 atoms): 24 to 373 s each on 16 vCPUs (AMD EPYC).", "r²SCAN+rVV10 levels of a slab (116 atoms): 88 s on 16 vCPUs (AMD EPYC)."]}